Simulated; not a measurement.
{"formula": "Y6Mg23S", "space_group": "Fm-3m", "property": "relaxed structure and formation energy", "method": {"name": "r²SCAN", "program": "dft", "known_error": "On alloys and other crystals with few anions or none in our tests, it missed measured formation enthalpies by 0.05 eV per atom and volumes by 1.5% on average. Its competing phases and elements may have used any of our builds. Put on one zero, their energies agreed within 0.13 meV per atom in nine of ten, but about one magnetic run in fifty ended in another state."}, "notes": ["A learned potential took the relaxation's first steps, and DFT finished it. No distortion of lower symmetry was looked for, except any that an order of spins or orbitals brings, so the crystal may be unstable against one.", "The hull is built from a list of measured and predicted phases of these elements, in the same method. Most of those were relaxed by a learned potential and then loosely by DFT, which in a few left the potential's cell as it was.", "In our tests the cohesive energies of 22 transition metals missed by 0.4 eV per atom on average, and a compound carries its elements' errors in proportion.", "The states at the Fermi level are averaged over about 0.1 eV.", "A label such as Mg1 counts that element's sites, in the structure's order.", "The formation energy is relative to hcp Y (ferromagnetic in r²SCAN, unlike the real metal; the moments lower that metal by about 40 meV per Y atom), hcp Mg and orthorhombic S₈.", "Our list of phases has no other structure of this formula, so none was compared."], "structure": {"cell": {"a": 14.231}, "sites": [["Y", "24e", 0.3048, 0, 0], ["Mg", "4a", 0, 0, 0], ["Mg", "24d", 0, 0.25, 0.25], ["Mg", "32f", 0.1207, 0.1207, 0.1207], ["Mg", "32f", 0.3305, 0.3305, 0.3305], ["S", "4b", 0.5, 0.5, 0.5]], "relaxed_in": "r²SCAN", "before_relaxation": {"source": "a guess, made by putting other elements into another crystal's structure, and relaxing or resizing it with learned potentials", "space_group": "Fm-3m", "cell": {"a": 14.24}, "sites": [["Y", "24e", 0.3043, 0, 0], ["Mg", "4a", 0, 0, 0], ["Mg", "24d", 0, 0.25, 0.25], ["Mg", "32f", 0.1191, 0.1191, 0.1191], ["Mg", "32f", 0.3296, 0.3296, 0.3296], ["S", "4b", 0.5, 0.5, 0.5]]}}, "values": {"formation_energy_eV_per_atom": -0.239, "energy_above_hull_meV_per_atom": 0, "cohesive_energy_eV_per_atom": 2.47, "band_gap_eV": 0.0, "states_at_fermi_level_per_eV_per_atom": 0.59, "unenhanced_sommerfeld_coefficient_mJ_per_K2_per_mol_of_atoms": 1.38, "density_g_per_cm3": 2.59, "volume_Å3_per_atom": 24.02, "magnetic_order": "none", "dimensions_of_bonding": 3, "is_polar": false, "nearest_neighbours_Å": {"Y–S": 2.78, "Mg–Mg": 2.91}, "neighbours": {"Y": "1 S at 2.78 Å and 12 Mg (4 at 3.43, 4 at 3.57 and 4 at 3.64 Å)", "Mg1": "8 Mg at 2.98 Å [cube]", "Mg2": "8 Mg (4 at 2.91 and 4 at 3.12 Å) and 4 Y at 3.64 Å [icosahedron]", "Mg3": "10 Mg at 2.98 to 3.44 Å and 3 Y at 3.57 Å", "Mg4": "9 Mg (3 at 2.91, 3 at 3.14 and 3 at 3.24 Å) and 3 Y at 3.43 Å [icosahedron]", "S": "6 Y at 2.78 Å [SY₆ octahedron]"}, "shortest_distances_of_other_pairs_Å": {"Y–Y": 3.93}, "lowest_mixture_of_other_formulas": [{"formula": "Y2Mg7", "space_group": "Cmcm", "share_of_atoms": 0.75, "formation_energy_eV_per_atom": -0.092, "structure_is_by_analogy": true}, {"formula": "Mg", "share_of_atoms": 0.183}, {"formula": "YS", "space_group": "Fm-3m", "share_of_atoms": 0.067, "formation_energy_eV_per_atom": -2.264, "structure_is_from": "the Materials Project"}], "energy_above_that_mixture_meV_per_atom": -19}, "notes_on_the_results": {"notes": ["The relaxed crystal is itself among the listed phases, one built by analogy with a form of Ce₆Mg₂₃As.", "No lower state came from starting with parallel or opposed spins. The first, coarse run had moments, which died in the relaxation."]}, "run_times": {"relaxation_and_ground_state": ["The learned potential PET-MAD, first guess at the structure, which DFT may not use (30 atoms): 8 s on 4 vCPUs (AMD EPYC).", "r²SCAN single point, 2 runs (30 atoms): 18 s (4×4×4 k-mesh, light settings) and 19 s (16 k-points, spin-polarised) on 4 vCPUs.", "r²SCAN single point, 8 runs: from 6 s to 27 s (both of those: 30 atoms, 4×4×4 k-mesh, spin-polarised, light settings) on 16 vCPUs, summing to 2.4 min.", "r²SCAN relaxation (30 atoms, 4×4×4 k-mesh, spin-polarised, 5 steps): 27 s on 16 vCPUs (AMD EPYC).", "r²SCAN single point with band energies (30 atoms, 4×4×4 k-mesh, bands at 32 k-points): 16 s on 16 vCPUs (AMD EPYC).", "Together these used 53 vCPU-minutes."]}}